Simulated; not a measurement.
{"formula": "ZnWO4", "space_group": "P2/c", "property": "spin–orbit splittings at the band edges", "method": {"name": "r²SCAN with spin–orbit coupling", "program": "dft", "known_error": "In our tests on 11 semiconductors with no atom heavier than tellurium, r²SCAN's split-off energies were typically 5% under the measured ones (in Carrier and Wei, arXiv:cond-mat/0403409), while its gaps are usually too narrow, and its spin splittings have had only one test against measurement (Sakano et al., arXiv:1205.3005)."}, "notes": ["The bands, and so the gap, were made self-consistent with spin–orbit coupling, with no atom moved.", "The crystal has an inversion, which with time reversal keeps every level twofold, so no band's spins are split.", "Coordinates of k are in the reciprocal axes of the conventional cell.", "The remaining notes are on the crystal's structure and ground state.", "In a wide-gap oxide of Ti, V, Nb, Ta, Mo or W, the gap in r²SCAN is typically 0 to 15% below the measured edge of absorption, by our tests."], "caution": "The crystal's structure or ground state is in some doubt; see the notes after the results.", "values": {"r²SCAN_gap_without_the_coupling_eV": 3.29, "r²SCAN_gap_with_the_coupling_eV": 3.28, "valence_top_at": "near k = (0.01, 0.18, 0.28)", "conduction_bottom_at": "zone-boundary point k = (0, 0.5, 0)", "valence_spin_splitting_meV": 0, "valence_spin_splitting_coefficient_α_eV_Å": 0, "conduction_spin_splitting_meV": 0, "conduction_spin_splitting_coefficient_α_eV_Å": 0}, "structure": {"cell": {"a": 4.675, "b": 5.725, "c": 4.912, "beta": 90.57}, "sites": [["Zn", "2e", 0, 0.1797, 0.25], ["W", "2f", 0.5, 0.683, 0.25], ["O", "4g", 0.2438, 0.124, 0.5969], ["O", "4g", 0.2832, 0.394, 0.0635]], "relaxed_in": "r²SCAN", "starting_structure": "a measured one from the Crystallography Open Database"}, "ground_state": {"method": "r²SCAN", "program": "dft", "energy_above_hull_meV_per_atom": 0, "magnetic_order": "none"}, "notes_on_the_results": {"notes": ["Without the coupling, neither edge is a threefold level that lies clear of the other bands, so no split-off energy is given.", "The remaining notes are on the crystal's structure and ground state.", "Learned potentials relaxed some other structures of this formula and put them higher, and DFT didn't calculate them, so one may still be lower."]}, "run_times": {"this_property": ["r²SCAN+SOC single point with band energies (12 atoms, 72 k-points, with a search for the band edges): 4.4 min on 16 vCPUs (Intel Xeon)."]}}